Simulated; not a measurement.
{"formula": "Mg2PdPt6", "space_group": "P4_2/mnm", "property": "relaxed structure and formation energy", "method": {"name": "r²SCAN", "program": "our DFT code", "known_error": "On alloys and other crystals with few anions or none in our tests, it missed measured formation enthalpies by 0.05 eV per atom and volumes by 1.5% on average. Its competing phases and elements may have used any of our builds. Put on one zero, their energies agreed within 0.13 meV per atom in nine of ten, but about one magnetic run in fifty ended in another state."}, "notes": ["A learned potential took the relaxation's first steps, and DFT finished it. No distortion of lower symmetry was looked for, except any that an order of spins or orbitals brings, so the crystal may be unstable against one.", "The values with spin–orbit coupling rest on a further run, with no atom moved. All the others leave it out. In our tests on six compounds, our DFT code and VASP differed by 0.01 eV per atom on average in the coupling's effect on the formation energy.", "The hull is built from a list of measured and predicted phases of these elements, in the same method. Most of those were relaxed by a learned potential and then loosely by DFT, which in a few left the potential's cell as it was.", "In our tests the cohesive energies of 22 transition metals missed by 0.4 eV per atom on average, and a compound carries its elements' errors in proportion.", "The states at the Fermi level are averaged over about 0.1 eV.", "A label such as Pt1 counts that element's sites, in the structure's order.", "The formation energy is relative to hcp Mg, fcc Pd (ferromagnetic in r²SCAN, unlike the real metal; the moments lower that metal by about 10 meV per Pd atom) and fcc Pt.", "Our list of phases has no other structure of this formula, so none was compared."], "values": {"formation_energy_eV_per_atom": -0.509, "energy_above_hull_meV_per_atom": 49, "cohesive_energy_eV_per_atom": 5.13, "band_gap_eV": 0.0, "states_at_fermi_level_per_eV_per_atom": 0.52, "unenhanced_sommerfeld_coefficient_mJ_per_K2_per_mol_of_atoms": 1.22, "density_g_per_cm3": 15.99, "volume_Å3_per_atom": 15.29, "magnetic_order": "none", "formation_energy_with_spin_orbit_eV_per_atom": -0.486, "band_gap_with_spin_orbit_eV": 0.0, "states_at_fermi_level_with_spin_orbit_per_eV_per_atom": 0.55, "dimensions_of_bonding": 3, "is_polar": false, "nearest_neighbours_Å": {"Mg–Pd": 2.73, "Pt–Pt": 2.73}, "neighbours": {"Mg": "2 Pd at 2.73 Å and 10 Pt (2 at 2.75, 4 at 2.79 and 4 at 2.83 Å) [cuboctahedron]", "Pd": "4 Mg at 2.73 Å and 8 Pt (4 at 2.80 and 4 at 2.83 Å) [cuboctahedron]", "Pt1": "6 Pt (4 at 2.73 and 2 at 2.85 Å), 4 Mg at 2.79 Å and 2 Pd at 2.83 Å [cuboctahedron]", "Pt2": "8 Pt at 2.73 to 2.85 Å, 3 Mg (1 at 2.75 and 2 at 2.83 Å) and 1 Pd at 2.80 Å [cuboctahedron]"}, "shortest_distances_of_other_pairs_Å": {"Mg–Mg": 3.79, "Pd–Pd": 3.92}, "lowest_mixture_of_other_formulas": [{"formula": "MgPt3", "space_group": "Pm-3m", "share_of_atoms": 0.778, "formation_energy_eV_per_atom": -0.625, "structure_is_from": "the Materials Project"}, {"formula": "MgPd2Pt5", "space_group": "I4/mmm", "share_of_atoms": 0.111, "formation_energy_eV_per_atom": -0.351, "structure_is_from": "Alexandria"}, {"formula": "MgPd6Pt", "space_group": "Fm-3m", "share_of_atoms": 0.111, "formation_energy_eV_per_atom": -0.291, "structure_is_by_analogy": true}], "energy_above_that_mixture_meV_per_atom": 49}, "structure": {"cell": {"a": 8.382, "c": 3.919}, "sites": [["Mg", "4f", 0.3402, 0.3402, 0], ["Pd", "2a", 0, 0, 0], ["Pt", "4g", 0.3276, 0.6724, 0], ["Pt", "8i", 0.0119, 0.3337, 0]], "relaxed_in": "r²SCAN", "before_relaxation": {"source": "a calculated one from the Alexandria database", "space_group": "P4_2/mnm", "cell": {"a": 8.432, "c": 3.966}, "sites": [["Mg", "4f", 0.3408, 0.3408, 0], ["Pd", "2a", 0, 0, 0], ["Pt", "4g", 0.3267, 0.6733, 0], ["Pt", "8i", 0.0116, 0.3337, 0]]}}, "notes_on_the_results": {"notes": ["No lower state came from starting with parallel or opposed spins."]}, "run_times": {"relaxation_and_ground_state": ["The learned potential PET-MAD, first guess at the structure, which DFT may not use (18 atoms): 17 s on 4 vCPUs (Intel Xeon).", "Our DFT code, r²SCAN single point, 6 runs (18 atoms): from 18 s (108 k-points, light settings) to 41 s (108 k-points, spin-polarised, light settings) on 4 vCPUs (Intel Xeon), summing to 3.2 min.", "Our DFT code, r²SCAN single point, 4 runs: from 11 s (18 atoms, 108 k-points, spin-polarised, light settings) to 59 s (36 atoms, 80 k-points, spin-polarised, light settings) on 16 vCPUs (Intel Xeon), summing to 1.9 min.", "Our DFT code, r²SCAN relaxation (18 atoms, 160 k-points, 6 steps): 12 s on 16 vCPUs (AMD EPYC).", "Our DFT code, r²SCAN single point with band energies (18 atoms, 160 k-points, bands at 103 k-points): 22 s on 16 vCPUs (Intel Xeon).", "Our DFT code, r²SCAN single point with density of states (18 atoms, 64 k-points, 512-point k-mesh for the density of states): 12 s on 16 vCPUs (Intel Xeon).", "Our DFT code, r²SCAN+SOC single point with density of states (18 atoms, 64 k-points, 512-point k-mesh for the density of states): 1.9 min on 16 vCPUs (Intel Xeon).", "Together these used 88 vCPU-minutes."]}}